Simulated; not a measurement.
{"formula": "MgGeO3", "space_group": "R-3", "property": "surface energy and band edges", "of": {"face": "(1 0 -1 1)", "termination": "O, with Ge at 0.44 Å beneath it as cut"}, "method": {"name": "r²SCAN on a slab, with HSE06 for the band edges that are marked so", "program": "dft", "known_error": "In our tests on ten faces, ionisation energies were on average 0.4 eV off in HSE06 and 0.8 in r²SCAN, and up to 1.1 and 1.7 too low (MgO), and seven faces' affinities 0.3 and 0.4 eV off on average, and up to 0.9 and 1.2; the surface energy is untested."}, "notes": ["The band edges are the crystal's own, and leave out the face's states in the gap.", "The cut breaks 16.9 Ge–O (1.86 to 1.95 Å) and 8.4 Mg–O (2.18 Å) bonds per nm², for the two new faces together.", "The slab is bare and stoichiometric. A learned potential (PET-OMat) chose its cut and starting positions, from which r²SCAN relaxed it, with its middle held. A reconstruction may have been missed.", "The remaining notes are on the crystal's structure and ground state.", "The measured crystal that matches it was made under high pressure, and may be only metastable at normal pressure.", "A real form can lie above another if it is made at high pressure or temperature. DFT can also misrank two forms, as r²SCAN puts rutile above anatase, and hcp Co above bcc.", "The gap in r²SCAN is typically 20 to 30% too narrow, by our tests."], "caution": "The crystal's structure or ground state is in some doubt; see the notes after the results.", "values": {"surface_energy_J_per_m2": 1.61, "ionisation_energy_eV": 8.85, "electron_affinity_eV": 4.0, "ionisation_energy_hse06_eV": 9.65, "electron_affinity_hse06_eV": 3.71, "gap_at_face_eV": 3.79, "filled_surface_states_above_valence_top_eV": 0.85, "empty_surface_states_below_conduction_bottom_eV": 0.22, "tensile_surface_stress_averaged_over_directions_N_per_m": -0.1, "outer_atoms_move_out_from_slab_middle_A": {"O": 0.2}}, "structure": {"cell": {"a": 4.943, "c": 13.749}, "sites": [["Mg", "6c", 0, 0, 0.1415], ["Ge", "6c", 0, 0, 0.3463], ["O", "18f", 0.0175, 0.3759, 0.9227]], "relaxed_in": "r²SCAN", "starting_structure": "a measured one from the Crystallography Open Database", "slab": {"atoms": 50, "thickness_A": 20.4, "surface_cell": {"a": 4.94, "b": 5.4, "gamma": 117.2}}}, "ground_state": {"method": "r²SCAN", "program": "dft", "energy_above_hull_meV_per_atom": 9, "magnetic_order": "none"}, "notes_on_the_results": {"notes": ["The remaining notes are on the crystal's structure and ground state.", "The crystal lies 9 meV per atom above another structure of this formula, a measured one (COD 9000963) in space group C2/c."]}, "run_times": {"this_property": ["The learned potential PET-OMat, first guess at the structure, which DFT may not use (10 atoms): 12 s on 4 vCPUs (AMD EPYC).", "The learned potential PET-OMat, screening and relaxations of candidate slabs, 3 runs (at most 128 atoms): from 49 s (1 face) to 6.1 min (14 faces) on 16 vCPUs (AMD EPYC), summing to 8.0 min.", "r²SCAN relaxation in a fixed cell, 6 runs (cell with vacuum): from 9 s (30 atoms, 16 k-points, 6 steps) to 18 s (50 atoms, 12 k-points, 7 steps) on 16 vCPUs (AMD EPYC), summing to 75 s.", "r²SCAN single point, 7 runs: from 6 s to 13 s (both of those: 30 atoms, 9 k-points, cell with vacuum) on 4 vCPUs (AMD EPYC), summing to 60 s.", "r²SCAN single point, 5 runs (cell with vacuum): from 9 s (50 atoms, 25 k-points) to 21 s (50 atoms, 20 k-points) on 16 vCPUs (AMD EPYC), summing to 71 s.", "r²SCAN single point with band energies, 3 runs (50 atoms, cell with vacuum): from 19 s (25 k-points, bands at 14 k-points) to 37 s (20 k-points, bands at 38 k-points) on 16 vCPUs (AMD EPYC), summing to 84 s.", "r²SCAN single point with band energies, 2 runs (10 atoms, bands at 1 k-point): 5 s (4×4×4 k-mesh) and 5 s (81 k-points) on 4 vCPUs (AMD EPYC).", "HSE06 single point with band energies (10 atoms, 4×4×4 k-mesh, bands at 2 k-points): 12 s on 16 vCPUs (Intel Xeon).", "HSE06 single point, 3 runs (30 atoms, 9 k-points, cell with vacuum): 45 s to 1.9 min each on 16 vCPUs (AMD EPYC), summing to 4.4 min.", "Together these used 4.5 vCPU-hours.", "These runs were for 3 cuts of its faces together."]}}